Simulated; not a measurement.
{"material": "amorphous Hf₂La₂O₇ on GaN", "family": "amorphous insulators on GaN and silicon carbide", "design": {"channel": "GaN", "host": "Hf", "guest": "La", "share": 0.5, "nitrogen": 0}, "what": "one periodic stack of amorphous Hf₂La₂O₇ and GaN(0001), with two interfaces", "formula": "Ga120Hf18La18H18N120O72", "method": "Quenched from the melt with the learned potential PET-MAD, and partly relaxed in r²SCAN with the channel's inner planes held. The barriers use this stack's line-up, HSE06 edges for the channel, and dielectric-dependent PBE0 edges for the vibrating glass. The channel is two mirrored halves, whose backs are capped with hydrogen and face each other across a gap.", "check_against_measurements": {"summary": "Barriers for holes were compared with 18 photoemission values from three groups, mostly of simple oxides on GaN. A change of insulator within one group's values was 0.63 eV off, against 1.03 eV for predicting no change, but among the metal oxides alone it was hardly better than predicting no change. Barriers for electrons failed the same check (1.6 eV off, no better than no change), and oxynitrides, the interface's own dipole and the other properties are unchecked.", "properties": {"barrier for holes": {"bar": "missed, with an error in a change of 0.63 eV, where 0.5 was allowed and predicting no change gives 1.03", "least_change_taken_as_resolved": "0.65 eV"}}, "failed": {"barrier for electrons": "an error in a change of 1.63 eV, against a bar of 0.50 and 1.60 for predicting no change"}}, "known_limit": "Against 12 measured cases on GaN and SiC, ten of this method's conduction edges were within about 0.8 eV, as often high as low. MgO's was about 3 eV too low, and that of an oxide of Al and Ti 1.5 eV too high. So a change in the barrier for electrons between insulators was no better than predicting none.", "caveats": ["By our own rule, a cell is partly crystallised if its cations' strongest Bragg peak is over half a perfect crystal's. Glassy ones have 0.15 to 0.4 of it, and some lie between.", "The hybrid's gaps of these glasses can miss those of real films by about 2 eV either way. Silica's is 9.9 eV against a measured 8.9 (Afanas'ev and Stesmans, 2000), and MgO's barriers on GaN are 2.3 eV for holes and 0.1 for electrons, against a measured 1.2 and 2.8 (Supardan and colleagues, 2019)."], "against_photoemission": "This very pair wasn't compared. In the check's HfO₂ on GaN, the barrier for holes is 0.31 eV above the median of 2 series of measurements (whose values span 1.3 eV). In the check's La₂O₃ on GaN, the barrier for holes is 0.97 eV below one group's measured value. This design may miss by another amount.", "quench_ps": 13.8, "partly_crystallised": false, "strongest_bragg_peak_of_the_cations": 0.271, "barriers_ev": {"electrons": 1.895, "holes": 0.716}, "r2scan_gap_at_one_k_point_ev": 2.422, "largest_force_left_ev_angstrom": 0.068, "structure_from_learned_potential": {"lattice_angstrom": [[9.567, 5.524, 0.0], [-9.567, 5.524, 0.0], [0.0, 0.0, 46.036]], "sites_fractional": [["Ga", 0.9916, 0.4968, 0.6102], ["Ga", 0.1635, 0.827, 0.6106], ["Ga", 0.9995, 0.0038, 0.6085], ["Ga", 0.1708, 0.3307, 0.6132], ["Ga", 0.3205, 0.6562, 0.6094], ["Ga", 0.3275, 0.1573, 0.6096], ["Ga", 0.5014, 0.5057, 0.609], ["Ga", 0.6633, 0.8334, 0.6085], ["Ga", 0.493, 0.9909, 0.6125], ["Ga", 0.6567, 0.3269, 0.6105], ["Ga", 0.8347, 0.6722, 0.6058], ["Ga", 0.8324, 0.1653, 0.6006], ["N", 0.1575, 0.6599, 0.5948], ["N", 0.3319, 0.9933, 0.5959], ["N", 0.1658, 0.1667, 0.5955], ["N", 0.3292, 0.4948, 0.5957], ["N", 0.4923, 0.8261, 0.5966], ["N", 0.4935, 0.3309, 0.5962], ["N", 0.6664, 0.6701, 0.5941], ["N", 0.8301, 0.9976, 0.5937], ["N", 0.6614, 0.161, 0.5965], ["N", 0.8247, 0.4961, 0.5958], ["N", 0.0046, 0.8393, 0.595], ["N", 0.0025, 0.3328, 0.5971], ["Ga", 0.1659, 0.6665, 0.553], ["Ga", 0.333, 0.9988, 0.5536], ["Ga", 0.1673, 0.1676, 0.5533], ["Ga", 0.3327, 0.4991, 0.5534], ["Ga", 0.4984, 0.8324, 0.5537], ["Ga", 0.4987, 0.3331, 0.5536], ["Ga", 0.6659, 0.6667, 0.5522], ["Ga", 0.8331, 0.9975, 0.5514], ["Ga", 0.6632, 0.1657, 0.5526], ["Ga", 0.8322, 0.499, 0.5532], ["Ga", 0.0021, 0.8349, 0.5527], ["Ga", 0.0039, 0.3362, 0.5529], ["N", 0.0, 0.5, 0.5391], ["N", 0.1667, 0.8333, 0.5391], ["N", 0.0, 0.0, 0.5391], ["N", 0.1667, 0.3333, 0.5391], ["N", 0.3333, 0.6667, 0.5391], ["N", 0.3333, 0.1667, 0.5391], ["N", 0.5, 0.5, 0.5391], ["N", 0.6667, 0.8333, 0.5391], ["N", 0.5, 0.0, 0.5391], ["N", 0.6667, 0.3333, 0.5391], ["N", 0.8333, 0.6667, 0.5391], ["N", 0.8333, 0.1667, 0.5391], ["Ga", 0.0, 0.5, 0.4966], ["Ga", 0.1667, 0.8333, 0.4966], ["Ga", 0.0, 0.0, 0.4966], ["Ga", 0.1667, 0.3333, 0.4966], ["Ga", 0.3333, 0.6667, 0.4966], ["Ga", 0.3333, 0.1667, 0.4966], ["Ga", 0.5, 0.5, 0.4966], ["Ga", 0.6667, 0.8333, 0.4966], ["Ga", 0.5, 0.0, 0.4966], ["Ga", 0.6667, 0.3333, 0.4966], ["Ga", 0.8333, 0.6667, 0.4966], ["Ga", 0.8333, 0.1667, 0.4966], ["N", 0.1667, 0.6667, 0.4827], ["N", 0.3333, 1.0, 0.4827], ["N", 0.1667, 0.1667, 0.4827], ["N", 0.3333, 0.5, 0.4827], ["N", 0.5, 0.8333, 0.4827], ["N", 0.5, 0.3333, 0.4827], ["N", 0.6667, 0.6667, 0.4827], ["N", 0.8333, 1.0, 0.4827], ["N", 0.6667, 0.1667, 0.4827], ["N", 0.8333, 0.5, 0.4827], ["N", 0.0, 0.8333, 0.4827], ["N", 1.0, 0.3333, 0.4827], ["Ga", 0.1667, 0.6667, 0.4402], ["Ga", 0.3333, 1.0, 0.4402], ["Ga", 0.1667, 0.1667, 0.4402], ["Ga", 0.3333, 0.5, 0.4402], ["Ga", 0.5, 0.8333, 0.4402], ["Ga", 0.5, 0.3333, 0.4402], ["Ga", 0.6667, 0.6667, 0.4402], ["Ga", 0.8333, 1.0, 0.4402], ["Ga", 0.6667, 0.1667, 0.4402], ["Ga", 0.8333, 0.5, 0.4402], ["Ga", 0.0, 0.8333, 0.4402], ["Ga", 1.0, 0.3333, 0.4402], ["N", 0.0, 0.5, 0.4263], ["N", 0.1667, 0.8333, 0.4263], ["N", 0.0, 0.0, 0.4263], ["N", 0.1667, 0.3333, 0.4263], ["N", 0.3333, 0.6667, 0.4263], ["N", 0.3333, 0.1667, 0.4263], ["N", 0.5, 0.5, 0.4263], ["N", 0.6667, 0.8333, 0.4263], ["N", 0.5, 0.0, 0.4263], ["N", 0.6667, 0.3333, 0.4263], ["N", 0.8333, 0.6667, 0.4263], ["N", 0.8333, 0.1667, 0.4263], ["Ga", 0.0, 0.5, 0.3838], ["Ga", 0.1667, 0.8333, 0.3838], ["Ga", 0.0, 0.0, 0.3838], ["Ga", 0.1667, 0.3333, 0.3838], ["Ga", 0.3333, 0.6667, 0.3838], ["Ga", 0.3333, 0.1667, 0.3838], ["Ga", 0.5, 0.5, 0.3838], ["Ga", 0.6667, 0.8333, 0.3838], ["Ga", 0.5, 0.0, 0.3838], ["Ga", 0.6667, 0.3333, 0.3838], ["Ga", 0.8333, 0.6667, 0.3838], ["Ga", 0.8333, 0.1667, 0.3838], ["N", 0.1667, 0.6667, 0.3699], ["N", 0.3333, 1.0, 0.3699], ["N", 0.1667, 0.1667, 0.3699], ["N", 0.3333, 0.5, 0.3699], ["N", 0.5, 0.8333, 0.3699], ["N", 0.5, 0.3333, 0.3699], ["N", 0.6667, 0.6667, 0.3699], ["N", 0.8333, 1.0, 0.3699], ["N", 0.6667, 0.1667, 0.3699], ["N", 0.8333, 0.5, 0.3699], ["N", 0.0, 0.8333, 0.3699], ["N", 1.0, 0.3333, 0.3699], ["H", 0.3333, 1.0, 0.3477], ["H", 0.1667, 0.1667, 0.3477], ["H", 0.3333, 0.5, 0.3477], ["H", 0.5, 0.8333, 0.3477], ["H", 0.6667, 0.6667, 0.3477], ["H", 0.6667, 0.1667, 0.3477], ["H", 0.8333, 0.5, 0.3477], ["H", 0.0, 0.8333, 0.3477], ["H", 1.0, 0.3333, 0.3477], ["Ga", 0.0073, 0.5041, 0.0002], ["Ga", 0.1729, 0.8369, 0.0013], ["Ga", 0.0012, 0.9989, 0.0019], ["Ga", 0.1675, 0.3331, 0.01], ["Ga", 0.3372, 0.6682, 0.998], ["Ga", 0.3429, 0.1713, 0.9993], ["Ga", 0.5008, 0.4985, 0.9988], ["Ga", 0.6739, 0.8393, 0.998], ["Ga", 0.5034, 0.999, 0.9988], ["Ga", 0.672, 0.336, 0.9997], ["Ga", 0.8379, 0.665, 0.0002], ["Ga", 0.8406, 0.1702, 0.9999], ["N", 0.1739, 0.6704, 0.0137], ["N", 0.3395, 0.0043, 0.0141], ["N", 0.172, 0.1665, 0.0137], ["N", 0.3362, 0.5016, 0.0143], ["N", 0.5042, 0.8326, 0.0129], ["N", 0.5058, 0.3365, 0.0142], ["N", 0.6689, 0.6679, 0.0117], ["N", 0.8367, 0.0021, 0.0148], ["N", 0.6706, 0.1672, 0.0125], ["N", 0.8382, 0.4999, 0.0145], ["N", 0.0033, 0.8331, 0.0147], ["N", 0.0026, 0.3366, 0.0158], ["Ga", 0.168, 0.6671, 0.0562], ["Ga", 0.3347, 0.0006, 0.0563], ["Ga", 0.1676, 0.1642, 0.0575], ["Ga", 0.3366, 0.5033, 0.0573], ["Ga", 0.5009, 0.8336, 0.0556], ["Ga", 0.5011, 0.3339, 0.0563], ["Ga", 0.6673, 0.6675, 0.0554], ["Ga", 0.8328, 0.9998, 0.0566], ["Ga", 0.6666, 0.1666, 0.0557], ["Ga", 0.8336, 0.4999, 0.0565], ["Ga", 0.0002, 0.8324, 0.0568], ["Ga", 0.9977, 0.3337, 0.058], ["N", 0.0, 0.5, 0.0703], ["N", 0.1667, 0.8333, 0.0703], ["N", 0.0, 0.0, 0.0703], ["N", 0.1667, 0.3333, 0.0703], ["N", 0.3333, 0.6667, 0.0703], ["N", 0.3333, 0.1667, 0.0703], ["N", 0.5, 0.5, 0.0703], ["N", 0.6667, 0.8333, 0.0703], ["N", 0.5, 0.0, 0.0703], ["N", 0.6667, 0.3333, 0.0703], ["N", 0.8333, 0.6667, 0.0703], ["N", 0.8333, 0.1667, 0.0703], ["Ga", 0.0, 0.5, 0.1128], ["Ga", 0.1667, 0.8333, 0.1128], ["Ga", 0.0, 0.0, 0.1128], ["Ga", 0.1667, 0.3333, 0.1128], ["Ga", 0.3333, 0.6667, 0.1128], ["Ga", 0.3333, 0.1667, 0.1128], ["Ga", 0.5, 0.5, 0.1128], ["Ga", 0.6667, 0.8333, 0.1128], ["Ga", 0.5, 0.0, 0.1128], ["Ga", 0.6667, 0.3333, 0.1128], ["Ga", 0.8333, 0.6667, 0.1128], ["Ga", 0.8333, 0.1667, 0.1128], ["N", 0.1667, 0.6667, 0.1267], ["N", 0.3333, 1.0, 0.1267], ["N", 0.1667, 0.1667, 0.1267], ["N", 0.3333, 0.5, 0.1267], ["N", 0.5, 0.8333, 0.1267], ["N", 0.5, 0.3333, 0.1267], ["N", 0.6667, 0.6667, 0.1267], ["N", 0.8333, 1.0, 0.1267], ["N", 0.6667, 0.1667, 0.1267], ["N", 0.8333, 0.5, 0.1267], ["N", 0.0, 0.8333, 0.1267], ["N", 1.0, 0.3333, 0.1267], ["Ga", 0.1667, 0.6667, 0.1692], ["Ga", 0.3333, 1.0, 0.1692], ["Ga", 0.1667, 0.1667, 0.1692], ["Ga", 0.3333, 0.5, 0.1692], ["Ga", 0.5, 0.8333, 0.1692], ["Ga", 0.5, 0.3333, 0.1692], ["Ga", 0.6667, 0.6667, 0.1692], ["Ga", 0.8333, 1.0, 0.1692], ["Ga", 0.6667, 0.1667, 0.1692], ["Ga", 0.8333, 0.5, 0.1692], ["Ga", 0.0, 0.8333, 0.1692], ["Ga", 1.0, 0.3333, 0.1692], ["N", 0.0, 0.5, 0.1832], ["N", 0.1667, 0.8333, 0.1832], ["N", 0.0, 0.0, 0.1832], ["N", 0.1667, 0.3333, 0.1832], ["N", 0.3333, 0.6667, 0.1832], ["N", 0.3333, 0.1667, 0.1832], ["N", 0.5, 0.5, 0.1832], ["N", 0.6667, 0.8333, 0.1832], ["N", 0.5, 0.0, 0.1832], ["N", 0.6667, 0.3333, 0.1832], ["N", 0.8333, 0.6667, 0.1832], ["N", 0.8333, 0.1667, 0.1832], ["Ga", 0.0, 0.5, 0.2257], ["Ga", 0.1667, 0.8333, 0.2257], ["Ga", 0.0, 0.0, 0.2257], ["Ga", 0.1667, 0.3333, 0.2257], ["Ga", 0.3333, 0.6667, 0.2257], ["Ga", 0.3333, 0.1667, 0.2257], ["Ga", 0.5, 0.5, 0.2257], ["Ga", 0.6667, 0.8333, 0.2257], ["Ga", 0.5, 0.0, 0.2257], ["Ga", 0.6667, 0.3333, 0.2257], ["Ga", 0.8333, 0.6667, 0.2257], ["Ga", 0.8333, 0.1667, 0.2257], ["N", 0.1667, 0.6667, 0.2396], ["N", 0.3333, 1.0, 0.2396], ["N", 0.1667, 0.1667, 0.2396], ["N", 0.3333, 0.5, 0.2396], ["N", 0.5, 0.8333, 0.2396], ["N", 0.5, 0.3333, 0.2396], ["N", 0.6667, 0.6667, 0.2396], ["N", 0.8333, 1.0, 0.2396], ["N", 0.6667, 0.1667, 0.2396], ["N", 0.8333, 0.5, 0.2396], ["N", 0.0, 0.8333, 0.2396], ["N", 1.0, 0.3333, 0.2396], ["H", 0.3333, 1.0, 0.2617], ["H", 0.1667, 0.1667, 0.2617], ["H", 0.3333, 0.5, 0.2617], ["H", 0.5, 0.8333, 0.2617], ["H", 0.6667, 0.6667, 0.2617], ["H", 0.6667, 0.1667, 0.2617], ["H", 0.8333, 0.5, 0.2617], ["H", 0.0, 0.8333, 0.2617], ["H", 1.0, 0.3333, 0.2617], ["O", 0.1392, 0.3185, 0.7609], ["O", 0.3143, 0.5884, 0.8975], ["O", 0.8758, 0.0241, 0.7579], ["La", 0.4148, 0.3364, 0.674], ["O", 0.7277, 0.1491, 0.8535], ["O", 0.1662, 0.7982, 0.65], ["O", 0.0803, 0.6442, 0.7635], ["O", 0.1821, 0.8639, 0.9612], ["O", 0.1818, 0.3088, 0.6533], ["O", 0.5469, 0.3748, 0.7187], ["La", 0.1473, 0.9302, 0.8177], ["Hf", 0.1317, 0.6214, 0.6751], ["O", 0.9784, 0.9492, 0.6992], ["O", 0.2859, 0.2149, 0.8051], ["La", 0.0013, 0.5172, 0.8062], ["O", 0.9315, 0.4049, 0.9044], ["Hf", 0.9448, 0.5332, 0.7328], ["Hf", 0.0672, 0.1542, 0.6827], ["O", 0.3102, 0.1279, 0.649], ["O", 0.5635, 0.2747, 0.8325], ["O", 0.6341, 0.3062, 0.6501], ["O", 0.6829, 0.863, 0.6487], ["Hf", 0.9301, 0.2209, 0.7522], ["O", 0.8907, 0.1871, 0.9619], ["La", 0.7713, 0.5106, 0.6742], ["La", 0.4818, 0.7169, 0.6791], ["O", 0.9171, 0.2501, 0.7971], ["O", 0.0137, 0.4959, 0.961], ["O", 0.481, 0.1833, 0.9104], ["La", 0.5055, 0.8118, 0.9259], ["O", 0.4615, 0.4653, 0.9598], ["O", 0.6327, 0.7298, 0.8879], ["Hf", 0.4798, 0.3843, 0.8166], ["O", 0.9414, 0.8873, 0.851], ["O", 0.9375, 0.1902, 0.7054], ["La", 0.1296, 0.2968, 0.8181], ["O", 0.1728, 0.9901, 0.9131], ["O", 0.7027, 0.4832, 0.9097], ["La", 0.6733, 0.1734, 0.8035], ["O", 0.6443, 0.9127, 0.7091], ["Hf", 0.525, 0.3612, 0.9317], ["O", 0.3048, 0.7559, 0.6998], ["La", 0.4585, 0.0908, 0.8659], ["O", 0.0314, 0.6814, 0.8408], ["La", 0.1336, 0.6275, 0.8802], ["O", 0.7928, 0.5814, 0.7434], ["Hf", 0.066, 0.0416, 0.8816], ["O", 0.3453, 0.4236, 0.8399], ["O", 0.4121, 0.4134, 0.9034], ["La", 0.2998, 0.2128, 0.7557], ["O", 0.7567, 0.0431, 0.9015], ["O", 0.1337, 0.976, 0.769], ["Hf", 0.866, 0.492, 0.9359], ["O", 0.6838, 0.3636, 0.9596], ["O", 0.7078, 0.6837, 0.698], ["La", 0.2663, 0.5788, 0.7468], ["O", 0.429, 0.5507, 0.7179], ["O", 0.9927, 0.6668, 0.6983], ["O", 0.9651, 0.4871, 0.6497], ["O", 0.4976, 0.9809, 0.6525], ["Hf", 0.6367, 0.2657, 0.7371], ["Hf", 0.0126, 0.8384, 0.938], ["Hf", 0.348, 0.0127, 0.9353], ["O", 0.0417, 0.1913, 0.9088], ["O", 0.9073, 0.8931, 0.9085], ["O", 0.4725, 0.7364, 0.8458], ["O", 0.521, 0.5375, 0.6484], ["O", 0.6298, 0.9377, 0.8041], ["O", 0.0354, 0.4111, 0.8518], ["O", 0.6921, 0.7548, 0.758], ["Hf", 0.4137, 0.7854, 0.809], ["O", 0.9945, 0.9857, 0.962], ["Hf", 0.6511, 0.9116, 0.7527], ["O", 0.8544, 0.7119, 0.6451], ["Hf", 0.4578, 0.5656, 0.8708], ["O", 0.2311, 0.0703, 0.8577], ["O", 0.9805, 0.1368, 0.8547], ["Hf", 0.5984, 0.5643, 0.7393], ["O", 0.4826, 0.977, 0.9589], ["La", 0.7272, 0.9218, 0.8513], ["O", 0.0878, 0.4933, 0.7123], ["O", 0.2815, 0.6184, 0.6484], ["Hf", 0.9033, 0.2415, 0.8793], ["Hf", 0.8681, 0.0378, 0.9362], ["O", 0.5227, 0.1162, 0.708], ["O", 0.988, 0.6762, 0.91], ["La", 0.7002, 0.1216, 0.6811], ["La", 0.3117, 0.9676, 0.6829], ["O", 0.611, 0.5517, 0.844], ["O", 0.3601, 0.9217, 0.8225], ["O", 0.7931, 0.3563, 0.7059], ["O", 0.8697, 0.6631, 0.9605], ["O", 0.2328, 0.1861, 0.7055], ["O", 0.6974, 0.8782, 0.9581], ["O", 0.24, 0.5906, 0.8025], ["O", 0.6989, 0.1178, 0.7513], ["O", 0.5208, 0.2244, 0.7724], ["La", 0.8078, 0.6624, 0.8744], ["La", 0.9325, 0.8447, 0.7438], ["O", 0.8414, 0.3721, 0.7622], ["O", 0.3684, 0.8953, 0.9021], ["O", 0.4463, 0.7918, 0.7646], ["O", 0.3427, 0.6442, 0.9585], ["La", 0.2474, 0.4269, 0.9348], ["Hf", 0.8266, 0.8368, 0.6704], ["O", 0.4901, 0.4632, 0.7761], ["O", 0.3687, 0.183, 0.9594], ["O", 0.9698, 0.0257, 0.6476]]}, "structure_after_r2scan": {"lattice_angstrom": [[9.567, 5.524, 0.0], [-9.567, 5.524, 0.0], [0.0, 0.0, 46.036]], "sites_fractional": [["Ga", 0.9899, 0.4948, 0.6107], ["Ga", 0.1616, 0.8242, 0.6111], ["Ga", 0.9985, 0.0028, 0.6077], ["Ga", 0.1704, 0.3299, 0.6128], ["Ga", 0.3176, 0.654, 0.6102], ["Ga", 0.3254, 0.1549, 0.6097], ["Ga", 0.5, 0.5038, 0.6095], ["Ga", 0.661, 0.8323, 0.6082], ["Ga", 0.4907, 0.9888, 0.613], ["Ga", 0.6563, 0.3266, 0.6109], ["Ga", 0.8332, 0.6707, 0.6059], ["Ga", 0.832, 0.1633, 0.6014], ["N", 0.1556, 0.6578, 0.595], ["N", 0.3299, 0.9911, 0.5961], ["N", 0.1652, 0.1658, 0.5951], ["N", 0.329, 0.4949, 0.5957], ["N", 0.4895, 0.8244, 0.5966], ["N", 0.4922, 0.329, 0.5963], ["N", 0.6649, 0.6688, 0.5942], ["N", 0.8282, 0.9957, 0.5933], ["N", 0.6607, 0.1599, 0.5969], ["N", 0.824, 0.4954, 0.5958], ["N", 0.0035, 0.8376, 0.595], ["N", 0.0015, 0.3316, 0.5969], ["Ga", 0.1657, 0.6663, 0.5533], ["Ga", 0.3327, 0.9984, 0.5539], ["Ga", 0.1674, 0.1677, 0.5533], ["Ga", 0.3327, 0.4994, 0.5537], ["Ga", 0.4976, 0.8321, 0.5539], ["Ga", 0.4984, 0.3329, 0.5539], ["Ga", 0.6657, 0.6666, 0.5525], ["Ga", 0.8328, 0.9977, 0.5514], ["Ga", 0.6631, 0.1655, 0.5531], ["Ga", 0.8322, 0.4989, 0.5534], ["Ga", 0.0022, 0.8346, 0.5529], ["Ga", 0.0036, 0.336, 0.5532], ["N", 0.0, 0.5, 0.5391], ["N", 0.1667, 0.8333, 0.5391], ["N", 0.0, 0.0, 0.5391], ["N", 0.1667, 0.3333, 0.5391], ["N", 0.3333, 0.6667, 0.5391], ["N", 0.3333, 0.1667, 0.5391], ["N", 0.5, 0.5, 0.5391], ["N", 0.6667, 0.8333, 0.5391], ["N", 0.5, 0.0, 0.5391], ["N", 0.6667, 0.3333, 0.5391], ["N", 0.8333, 0.6667, 0.5391], ["N", 0.8333, 0.1667, 0.5391], ["Ga", 0.0, 0.5, 0.4966], ["Ga", 0.1667, 0.8333, 0.4966], ["Ga", 0.0, 0.0, 0.4966], ["Ga", 0.1667, 0.3333, 0.4966], ["Ga", 0.3333, 0.6667, 0.4966], ["Ga", 0.3333, 0.1667, 0.4966], ["Ga", 0.5, 0.5, 0.4966], ["Ga", 0.6667, 0.8333, 0.4966], ["Ga", 0.5, 0.0, 0.4966], ["Ga", 0.6667, 0.3333, 0.4966], ["Ga", 0.8333, 0.6667, 0.4966], ["Ga", 0.8333, 0.1667, 0.4966], ["N", 0.1667, 0.6667, 0.4827], ["N", 0.3333, 1.0, 0.4827], ["N", 0.1667, 0.1667, 0.4827], ["N", 0.3333, 0.5, 0.4827], ["N", 0.5, 0.8333, 0.4827], ["N", 0.5, 0.3333, 0.4827], ["N", 0.6667, 0.6667, 0.4827], ["N", 0.8333, 1.0, 0.4827], ["N", 0.6667, 0.1667, 0.4827], ["N", 0.8333, 0.5, 0.4827], ["N", 0.0, 0.8333, 0.4827], ["N", 1.0, 0.3333, 0.4827], ["Ga", 0.1667, 0.6667, 0.4402], ["Ga", 0.3333, 1.0, 0.4402], ["Ga", 0.1667, 0.1667, 0.4402], ["Ga", 0.3333, 0.5, 0.4402], ["Ga", 0.5, 0.8333, 0.4402], ["Ga", 0.5, 0.3333, 0.4402], ["Ga", 0.6667, 0.6667, 0.4402], ["Ga", 0.8333, 1.0, 0.4402], ["Ga", 0.6667, 0.1667, 0.4402], ["Ga", 0.8333, 0.5, 0.4402], ["Ga", 0.0, 0.8333, 0.4402], ["Ga", 1.0, 0.3333, 0.4402], ["N", 0.0, 0.5, 0.4263], ["N", 0.1667, 0.8333, 0.4263], ["N", 0.0, 0.0, 0.4263], ["N", 0.1667, 0.3333, 0.4263], ["N", 0.3333, 0.6667, 0.4263], ["N", 0.3333, 0.1667, 0.4263], ["N", 0.5, 0.5, 0.4263], ["N", 0.6667, 0.8333, 0.4263], ["N", 0.5, 0.0, 0.4263], ["N", 0.6667, 0.3333, 0.4263], ["N", 0.8333, 0.6667, 0.4263], ["N", 0.8333, 0.1667, 0.4263], ["Ga", 0.0, 0.5, 0.3838], ["Ga", 0.1667, 0.8333, 0.3838], ["Ga", 0.0, 0.0, 0.3838], ["Ga", 0.1667, 0.3333, 0.3838], ["Ga", 0.3333, 0.6667, 0.3838], ["Ga", 0.3333, 0.1667, 0.3838], ["Ga", 0.5, 0.5, 0.3838], ["Ga", 0.6667, 0.8333, 0.3838], ["Ga", 0.5, 0.0, 0.3838], ["Ga", 0.6667, 0.3333, 0.3838], ["Ga", 0.8333, 0.6667, 0.3838], ["Ga", 0.8333, 0.1667, 0.3838], ["N", 0.1667, 0.6667, 0.3699], ["N", 0.3333, 1.0, 0.3699], ["N", 0.1667, 0.1667, 0.3699], ["N", 0.3333, 0.5, 0.3699], ["N", 0.5, 0.8333, 0.3699], ["N", 0.5, 0.3333, 0.3699], ["N", 0.6667, 0.6667, 0.3699], ["N", 0.8333, 1.0, 0.3699], ["N", 0.6667, 0.1667, 0.3699], ["N", 0.8333, 0.5, 0.3699], ["N", 0.0, 0.8333, 0.3699], ["N", 1.0, 0.3333, 0.3699], ["H", 0.3333, 1.0, 0.3477], ["H", 0.1667, 0.1667, 0.3477], ["H", 0.3333, 0.5, 0.3477], ["H", 0.5, 0.8333, 0.3477], ["H", 0.6667, 0.6667, 0.3477], ["H", 0.6667, 0.1667, 0.3477], ["H", 0.8333, 0.5, 0.3477], ["H", 0.0, 0.8333, 0.3477], ["H", 1.0, 0.3333, 0.3477], ["Ga", 0.0073, 0.5067, 0.0002], ["Ga", 0.1734, 0.8402, 0.0008], ["Ga", 0.0011, 0.0013, 0.0017], ["Ga", 0.168, 0.3352, 0.0097], ["Ga", 0.3375, 0.671, 0.9979], ["Ga", 0.3444, 0.1743, 0.9993], ["Ga", 0.5009, 0.5009, 0.9987], ["Ga", 0.6744, 0.8426, 0.9976], ["Ga", 0.5032, 0.0016, 0.9984], ["Ga", 0.6726, 0.3394, 0.9992], ["Ga", 0.839, 0.6682, 0.0], ["Ga", 0.8405, 0.1727, 0.9999], ["N", 0.1744, 0.6737, 0.0137], ["N", 0.3401, 0.0067, 0.0142], ["N", 0.1728, 0.1688, 0.0138], ["N", 0.3365, 0.504, 0.0144], ["N", 0.505, 0.8356, 0.0129], ["N", 0.507, 0.3396, 0.0143], ["N", 0.6698, 0.6709, 0.0116], ["N", 0.837, 0.0046, 0.0148], ["N", 0.6706, 0.1701, 0.0124], ["N", 0.8386, 0.5028, 0.0145], ["N", 0.0041, 0.8361, 0.0147], ["N", 0.0034, 0.3391, 0.0157], ["Ga", 0.1681, 0.6678, 0.0559], ["Ga", 0.3348, 0.0008, 0.0561], ["Ga", 0.1677, 0.1644, 0.0572], ["Ga", 0.3366, 0.5036, 0.0571], ["Ga", 0.5011, 0.8341, 0.0553], ["Ga", 0.5014, 0.3343, 0.0561], ["Ga", 0.6675, 0.668, 0.0551], ["Ga", 0.8327, 0.9999, 0.0564], ["Ga", 0.6664, 0.1669, 0.0554], ["Ga", 0.8335, 0.5002, 0.0563], ["Ga", 0.0003, 0.8327, 0.0566], ["Ga", 0.9978, 0.3339, 0.0578], ["N", 0.0, 0.5, 0.0703], ["N", 0.1667, 0.8333, 0.0703], ["N", 0.0, 0.0, 0.0703], ["N", 0.1667, 0.3333, 0.0703], ["N", 0.3333, 0.6667, 0.0703], ["N", 0.3333, 0.1667, 0.0703], ["N", 0.5, 0.5, 0.0703], ["N", 0.6667, 0.8333, 0.0703], ["N", 0.5, 0.0, 0.0703], ["N", 0.6667, 0.3333, 0.0703], ["N", 0.8333, 0.6667, 0.0703], ["N", 0.8333, 0.1667, 0.0703], ["Ga", 0.0, 0.5, 0.1128], ["Ga", 0.1667, 0.8333, 0.1128], ["Ga", 0.0, 0.0, 0.1128], ["Ga", 0.1667, 0.3333, 0.1128], ["Ga", 0.3333, 0.6667, 0.1128], ["Ga", 0.3333, 0.1667, 0.1128], ["Ga", 0.5, 0.5, 0.1128], ["Ga", 0.6667, 0.8333, 0.1128], ["Ga", 0.5, 0.0, 0.1128], ["Ga", 0.6667, 0.3333, 0.1128], ["Ga", 0.8333, 0.6667, 0.1128], ["Ga", 0.8333, 0.1667, 0.1128], ["N", 0.1667, 0.6667, 0.1267], ["N", 0.3333, 1.0, 0.1267], ["N", 0.1667, 0.1667, 0.1267], ["N", 0.3333, 0.5, 0.1267], ["N", 0.5, 0.8333, 0.1267], ["N", 0.5, 0.3333, 0.1267], ["N", 0.6667, 0.6667, 0.1267], ["N", 0.8333, 1.0, 0.1267], ["N", 0.6667, 0.1667, 0.1267], ["N", 0.8333, 0.5, 0.1267], ["N", 0.0, 0.8333, 0.1267], ["N", 1.0, 0.3333, 0.1267], ["Ga", 0.1667, 0.6667, 0.1692], ["Ga", 0.3333, 1.0, 0.1692], ["Ga", 0.1667, 0.1667, 0.1692], ["Ga", 0.3333, 0.5, 0.1692], ["Ga", 0.5, 0.8333, 0.1692], ["Ga", 0.5, 0.3333, 0.1692], ["Ga", 0.6667, 0.6667, 0.1692], ["Ga", 0.8333, 1.0, 0.1692], ["Ga", 0.6667, 0.1667, 0.1692], ["Ga", 0.8333, 0.5, 0.1692], ["Ga", 0.0, 0.8333, 0.1692], ["Ga", 1.0, 0.3333, 0.1692], ["N", 0.0, 0.5, 0.1832], ["N", 0.1667, 0.8333, 0.1832], ["N", 0.0, 0.0, 0.1832], ["N", 0.1667, 0.3333, 0.1832], ["N", 0.3333, 0.6667, 0.1832], ["N", 0.3333, 0.1667, 0.1832], ["N", 0.5, 0.5, 0.1832], ["N", 0.6667, 0.8333, 0.1832], ["N", 0.5, 0.0, 0.1832], ["N", 0.6667, 0.3333, 0.1832], ["N", 0.8333, 0.6667, 0.1832], ["N", 0.8333, 0.1667, 0.1832], ["Ga", 0.0, 0.5, 0.2257], ["Ga", 0.1667, 0.8333, 0.2257], ["Ga", 0.0, 0.0, 0.2257], ["Ga", 0.1667, 0.3333, 0.2257], ["Ga", 0.3333, 0.6667, 0.2257], ["Ga", 0.3333, 0.1667, 0.2257], ["Ga", 0.5, 0.5, 0.2257], ["Ga", 0.6667, 0.8333, 0.2257], ["Ga", 0.5, 0.0, 0.2257], ["Ga", 0.6667, 0.3333, 0.2257], ["Ga", 0.8333, 0.6667, 0.2257], ["Ga", 0.8333, 0.1667, 0.2257], ["N", 0.1667, 0.6667, 0.2396], ["N", 0.3333, 1.0, 0.2396], ["N", 0.1667, 0.1667, 0.2396], ["N", 0.3333, 0.5, 0.2396], ["N", 0.5, 0.8333, 0.2396], ["N", 0.5, 0.3333, 0.2396], ["N", 0.6667, 0.6667, 0.2396], ["N", 0.8333, 1.0, 0.2396], ["N", 0.6667, 0.1667, 0.2396], ["N", 0.8333, 0.5, 0.2396], ["N", 0.0, 0.8333, 0.2396], ["N", 1.0, 0.3333, 0.2396], ["H", 0.3333, 1.0, 0.2617], ["H", 0.1667, 0.1667, 0.2617], ["H", 0.3333, 0.5, 0.2617], ["H", 0.5, 0.8333, 0.2617], ["H", 0.6667, 0.6667, 0.2617], ["H", 0.6667, 0.1667, 0.2617], ["H", 0.8333, 0.5, 0.2617], ["H", 0.0, 0.8333, 0.2617], ["H", 1.0, 0.3333, 0.2617], ["O", 0.1418, 0.3224, 0.7593], ["O", 0.3138, 0.5999, 0.897], ["O", 0.8747, 0.0371, 0.7572], ["La", 0.4136, 0.3296, 0.6746], ["O", 0.7264, 0.1625, 0.8532], ["O", 0.1579, 0.7896, 0.6503], ["O", 0.0662, 0.6502, 0.7636], ["O", 0.1829, 0.8724, 0.9612], ["O", 0.1832, 0.3093, 0.6525], ["O", 0.5428, 0.3871, 0.7198], ["La", 0.1418, 0.9436, 0.818], ["Hf", 0.1198, 0.6099, 0.6764], ["O", 0.9782, 0.9503, 0.6974], ["O", 0.2786, 0.2269, 0.8059], ["La", 0.9843, 0.5317, 0.8064], ["O", 0.9382, 0.4157, 0.9048], ["Hf", 0.9247, 0.5349, 0.7344], ["Hf", 0.0661, 0.1545, 0.6812], ["O", 0.3034, 0.1224, 0.6489], ["O", 0.5563, 0.2815, 0.8313], ["O", 0.6339, 0.3089, 0.6504], ["O", 0.6796, 0.8659, 0.648], ["Hf", 0.9373, 0.2302, 0.7484], ["O", 0.8875, 0.1917, 0.962], ["La", 0.7628, 0.5146, 0.6756], ["La", 0.4786, 0.7204, 0.6796], ["O", 0.924, 0.2891, 0.7913], ["O", 0.0142, 0.5019, 0.9613], ["O", 0.4807, 0.1929, 0.9101], ["La", 0.5049, 0.82, 0.9255], ["O", 0.4608, 0.4696, 0.96], ["O", 0.6311, 0.745, 0.8879], ["Hf", 0.4725, 0.3935, 0.8174], ["O", 0.9385, 0.9038, 0.8508], ["O", 0.9325, 0.1895, 0.7025], ["La", 0.1283, 0.3198, 0.8165], ["O", 0.1732, 0.0016, 0.9134], ["O", 0.7059, 0.4935, 0.9099], ["La", 0.6743, 0.1918, 0.8022], ["O", 0.6288, 0.9212, 0.71], ["Hf", 0.5272, 0.371, 0.9313], ["O", 0.2904, 0.7454, 0.7011], ["La", 0.4573, 0.0982, 0.8653], ["O", 0.014, 0.6905, 0.8424], ["La", 0.1337, 0.6396, 0.879], ["O", 0.7936, 0.6127, 0.7391], ["Hf", 0.0655, 0.0544, 0.8813], ["O", 0.3411, 0.4402, 0.8398], ["O", 0.4143, 0.4256, 0.9033], ["La", 0.2926, 0.2161, 0.756], ["O", 0.7564, 0.052, 0.9012], ["O", 0.1256, 0.9834, 0.7696], ["Hf", 0.8689, 0.5011, 0.9356], ["O", 0.686, 0.372, 0.9595], ["O", 0.6957, 0.6955, 0.6965], ["La", 0.2565, 0.5914, 0.7473], ["O", 0.4234, 0.5634, 0.7196], ["O", 0.9864, 0.6622, 0.6978], ["O", 0.9579, 0.4787, 0.6499], ["O", 0.4886, 0.9761, 0.6529], ["Hf", 0.6177, 0.2665, 0.7377], ["Hf", 0.0144, 0.8478, 0.9376], ["Hf", 0.3486, 0.0221, 0.9348], ["O", 0.0415, 0.2001, 0.9091], ["O", 0.908, 0.9019, 0.9084], ["O", 0.475, 0.746, 0.8445], ["O", 0.5186, 0.5317, 0.6487], ["O", 0.6252, 0.9549, 0.8032], ["O", 0.0248, 0.4233, 0.8507], ["O", 0.6837, 0.7689, 0.7585], ["Hf", 0.4073, 0.7952, 0.8091], ["O", 0.9925, 0.9917, 0.9621], ["Hf", 0.6437, 0.9257, 0.7534], ["O", 0.8499, 0.71, 0.645], ["Hf", 0.4596, 0.5777, 0.8707], ["O", 0.2308, 0.0819, 0.8583], ["O", 0.9848, 0.1557, 0.8542], ["Hf", 0.5929, 0.5783, 0.7398], ["O", 0.4812, 0.9835, 0.9589], ["La", 0.723, 0.9342, 0.8512], ["O", 0.0661, 0.4829, 0.7156], ["O", 0.2752, 0.6155, 0.6489], ["Hf", 0.9024, 0.2536, 0.8784], ["Hf", 0.8673, 0.0453, 0.9358], ["O", 0.5061, 0.1254, 0.7064], ["O", 0.9903, 0.6856, 0.9101], ["La", 0.6909, 0.1275, 0.6821], ["La", 0.2983, 0.9589, 0.6836], ["O", 0.6089, 0.5574, 0.8452], ["O", 0.3432, 0.9176, 0.8255], ["O", 0.7838, 0.3593, 0.7079], ["O", 0.8737, 0.6718, 0.9607], ["O", 0.228, 0.186, 0.7051], ["O", 0.6972, 0.8844, 0.958], ["O", 0.2327, 0.6019, 0.8026], ["O", 0.7088, 0.1395, 0.7491], ["O", 0.4915, 0.193, 0.7711], ["La", 0.8104, 0.6765, 0.8744], ["La", 0.9271, 0.8584, 0.7434], ["O", 0.7911, 0.4011, 0.7666], ["O", 0.3695, 0.9051, 0.9019], ["O", 0.4387, 0.8074, 0.7646], ["O", 0.3437, 0.6509, 0.9587], ["La", 0.2452, 0.4364, 0.9336], ["Hf", 0.824, 0.8395, 0.669], ["O", 0.4984, 0.4699, 0.7769], ["O", 0.3727, 0.19, 0.9598], ["O", 0.9664, 0.0284, 0.6461]]}, "definitions": "The barrier for holes is the channel's valence edge less the insulator's, and that for electrons is the insulator's conduction edge less the channel's. By our own rule, the glass's valence edge passes over one filled level for every 20 anions, which in oxides usually puts it 0.2 to 0.7 eV under the highest, and with nitrogen can put it further. Its conduction edge passes over up to as many empty levels that are spread over fewer than ten atoms.", "run_times": ["r²SCAN and HSE06 on the channel's crystal (4 atoms): 11 s on 16 vCPUs (Intel Xeon).", "melt, quench and vibrations of the glass with PET-MAD, 6 runs (99 atoms): 818 to 2,254 s each on 4 vCPUs (AMD EPYC, Intel Xeon).", "r²SCAN relaxation of the glass in the DFT code, 6 runs (99 atoms): 129 to 934 s each on 16 vCPUs (AMD EPYC, Intel Xeon).", "levels of the glass in the DFT code, once with HSE06 and twice with dielectric-dependent PBE0, 6 runs (99 atoms): 466 to 1,230 s each on 16 vCPUs (AMD EPYC, Intel Xeon).", "melt and quench of the insulator on the channel with PET-MAD, 10 runs (276 atoms): 660 to 1,220 s each on 16 vCPUs (AMD EPYC, Intel Xeon).", "r²SCAN relaxation of the stack in the DFT code, 10 runs (366 atoms): 418 to 2,090 s each on 16 vCPUs (AMD EPYC, Intel Xeon)."]}